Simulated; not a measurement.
{"formula": "TaN", "space_group": "Fm-3m", "property": "relaxed structure and ground state", "method": {"name": "optB88-vdW", "program": "VASP 6.6.1", "in_general": "The crystal is relaxed with density functional theory in VASP, a plane-wave PAW code, using optB88-vdW, a nonlocal van der Waals functional, with spin. DFT starts from a learned potential's guess (PET-MAD or PET-OMat) where that lies near the starting structure, and from the starting structure too where the guess goes far. A few collinear magnetic orders are tried wherever a moment survives, and the relaxation keeps the starting symmetry unless such an order lowers it. All this is at 0 K, for perfectly ordered crystals, without zero-point energy, spin–orbit coupling or a Hubbard U. VASP gives the energies, forces and stresses, and our own optimiser moves the atoms and the cell, with the stress corrected for the finite cutoff."}, "values": {"volume_Å3_per_atom": 10.78, "density_g_per_cm3": 15.01, "formation_energy_eV_per_atom": -1.022, "band_gap_eV": 0.0, "magnetic_order": "none"}, "structure": {"cell": {"a": 4.419}, "sites": [["Ta", "4a", 0, 0, 0], ["N", "4b", 0.5, 0.5, 0.5]], "relaxed_in": "optB88-vdW", "starting_structure": "a calculated one from the Materials Project", "before_relaxation": {"space_group": "Fm-3m", "cell": {"a": 4.423}, "sites": [["Ta", "4a", 0, 0, 0], ["N", "4b", 0.5, 0.5, 0.5]]}}, "notes_on_the_results": {"notes": ["Relaxed TaN: space group Fm-3m, 2 atoms in the primitive cell, 10.78 Å³ per atom, 15.01 g/cm³", "Neighbours: Ta has 6 N at 2.21 Å and 12 Ta at 3.12 Å [TaN₆ octahedron]. N has 6 Ta at 2.21 Å.", "Formation energy: −1.022 eV per atom, from bcc Ta (space group Im-3m) and N₂ molecules.", "Magnetism: no moments. No lower state came from starting with parallel spins.", "Band gap (optB88-vdW): none, so it is a metal. The density of states at the Fermi level, averaged over about 0.1 eV, is 0.39 per eV per atom."]}, "run_times": {"this_calculation": ["VASP, optB88-vdW single point, 3 runs (2 atoms, light settings): from 12 s (12×12×12 k-mesh) to 16 s (12×12×12 k-mesh, spin-polarised) on 16 vCPUs, summing to 42 s.", "The learned potential PET-OMat, finite-difference Hessian to precondition DFT's relaxation, 2 runs (2 atoms): 5 to 7 s each on 4 vCPUs (AMD EPYC).", "VASP, optB88-vdW relaxation, 2 runs (2 atoms, 3 steps): 30 s (13×13×13 k-mesh) and 45 s (17×17×17 k-mesh) on 16 vCPUs (AMD EPYC).", "VASP, optB88-vdW single point with band energies (2 atoms, 2,000 k-points, bands at 177 k-points): 24 s on 16 vCPUs (AMD EPYC).", "Together these used 38 vCPU-minutes."]}}